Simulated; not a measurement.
{"formula": "MgRhIrGe", "space_group": "F-43m", "property": "orbital make-up of the electronic states", "method": {"name": "r²SCAN, with Löwdin's projections of the states", "program": "our DFT code", "known_error": "In our tests on 61 crystals, our DFT code and VASP agreed within 0.05 eV on a centre and 1 point on a share nine times in ten, but another choice of orbitals often changes a share by 10 to 60% of itself, and typically moves a centre by 0.1 eV, or by 0.3 for an early metal's d and 0.7 for a metal's p."}, "notes": ["Our DFT code projects the states on free atoms' orbitals, made orthogonal by Löwdin's method, and our own script averages over energy, so counts and shares are approximate.", "A shell's centre is the mean energy of the middle 80% of its filled states, over all its element's atoms, and its marks are the means around their 10% and 90% points. Its count includes its share of the bonds, so a formally empty shell has one too.", "Energies are from the Fermi level, and states are counted down to −12 eV, or −17 for Ge 4s and Ge 4p. A shell may have gaps between its marks, so its centre is a mean and needn't be a level. Weight in a distant band can pull a mark far out, and the centre too.", "Densities of states are of both spins, and are converged to about 5%, except beside narrow peaks and in dips. Those at the Fermi level are averaged over about 0.1 eV, so beside a steep edge they take in its tail.", "The rest of the states lies in shells that aren't named, such as most elements' outer s, or in no orbital, as between the atoms. Most metals' empty p shells aren't projected on, so their neighbours' counts and shares take in part of that weight.", "These states are calculated without spin–orbit coupling, which would split Ir 5d."], "values": {"filled_shells": {"Rh 4d": {"electrons_per_atom": 8.6, "centre_eV": -3.33, "lower_mark_eV": -5.7, "upper_mark_eV": -1.8}, "Ir 5d": {"electrons_per_atom": 8.4, "centre_eV": -3.53, "lower_mark_eV": -5.9, "upper_mark_eV": -1.8}, "Ge 4s": {"electrons_per_atom": 1.4, "centre_eV": -10.64, "lower_mark_eV": -11.7, "upper_mark_eV": -5.5}, "Ge 4p": {"electrons_per_atom": 3.0, "centre_eV": -5.4, "lower_mark_eV": -7.4, "upper_mark_eV": -2.2}}, "states_at_the_fermi_level_per_eV_per_atom": 0.38, "mean_states_per_eV_per_atom_in_ranges_from_the_fermi_level": {"−1.5 to 0 eV": 0.2, "−0.3 to 0 eV": 0.21, "0 to 0.3 eV": 0.66, "0 to 1.5 eV": 0.52}, "shares_at_the_fermi_level_percent": {"Rh 4d": 42, "Ir 5d": 30, "Ge 4p": 13, "Ge 4s": 3, "the rest": 11}, "states_at_the_fermi_level_per_eV_per_atom_of_its_element": {"Rh 4d": 0.64, "Ir 5d": 0.46, "Ge 4s": 0.051, "Ge 4p": 0.2}}, "structure": {"cell": {"a": 6.069}, "sites": [["Mg", "4a", 0, 0, 0], ["Rh", "4c", 0.25, 0.25, 0.25], ["Ir", "4d", 0.75, 0.75, 0.75], ["Ge", "4b", 0.5, 0.5, 0.5]], "relaxed_in": "r²SCAN", "starting_structure": "a calculated one from the Alexandria database"}, "ground_state": {"method": "r²SCAN", "program": "our DFT code", "energy_above_hull_meV_per_atom": 37, "magnetic_order": "none"}, "notes_on_the_results": {"notes": ["Within 1.5 eV of the Fermi level the density of states, per eV and atom and averaged over about 0.1 eV, is highest (0.78) at +0.30 eV. It stays above half of that from +0.03 to +1.23 eV. Within 1.5 eV of the Fermi level it is lowest (0.14) at −0.40 eV."]}, "run_times": {"this_property": ["Our DFT code, r²SCAN single point with density of states (4 atoms, 10×10×10 k-mesh, 19×19×19 k-mesh for the density of states): 22 s on 4 vCPUs (Intel Xeon)."]}}